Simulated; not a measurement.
{"formula": "EuAg2", "space_group": "Imma", "property": "magnetic ground state among collinear orders", "method": {"name": "r²SCAN", "program": "dft", "known_error": "On compounds whose moments are Eu's in our tests, it told rightly whether a magnet has a net moment or is an antiferromagnet in 40 of 65, gave a net moment to 25 of the 51 antiferromagnets, and gave moments to all 6 that have no magnetic order. Its competing phases and elements may have used one too. Put on one zero, their energies agreed within 0.13 meV per atom in nine of ten, but about one magnetic run in fifty ended in another state."}, "notes": ["The moments are spins alone, and a site's is that within a sphere whose radius is about 0.4 of its atom's shortest bond.", "The polarisation is averaged over about 0.1 eV.", "Eu's filled 4f levels lie too high, and can add states of one spin at the Fermi level, so the polarisation may be far too large.", "r²SCAN puts Eu's filled 4f levels too high, which narrows the gap of a compound of divalent Eu or closes it, and its volume can be 5% too small.", "r²SCAN can choose the wrong magnetic order in a metal."], "caution": "Some of these results are doubtful; see the notes after them.", "structure": {"cell": {"a": 4.772, "b": 7.439, "c": 8.188}, "sites": [["Eu", "4e", 0, 0.25, 0.0437], ["Ag", "8h", 0, 0.0521, 0.6633]], "relaxed_in": "r²SCAN", "starting_structure": "a measured one from the Crystallography Open Database"}, "values": {"magnetic_order": "ferromagnetic", "kind_of_order_is_decided_in_this_method": false, "net_moment_μB_per_formula_unit": 7.12, "magnetisation_T": 1.14, "site_moments_μB": {"Eu": 6.87}, "spin_polarisation_at_fermi_level_percent": 37, "list_of_orders": [{"order": "parallel spins", "energy_meV_per_magnetic_atom": 0}, {"order": "spins opposed in none of the Eu–Eu pairs at 3.79 Å and half at 4.14 Å", "energy_meV_per_magnetic_atom": 3.0}, {"order": "spins opposed in none of the Eu–Eu pairs at 3.79 Å and all at 4.14 Å", "energy_meV_per_magnetic_atom": 4.2}, {"order": "spins opposed in half of the Eu–Eu pairs at 3.79 Å and half at 4.14 Å", "energy_meV_per_magnetic_atom": 4.6}, {"order": "spins opposed in all of the Eu–Eu pairs at 3.79 Å and half at 4.14 Å", "energy_meV_per_magnetic_atom": 7.0}]}, "ground_state": {"method": "r²SCAN", "program": "dft", "energy_above_hull_meV_per_atom": 0}, "notes_on_the_results": {"notes": ["By their coarse meshes of k-points, the list's energies can be several meV off.", "Learned potentials relaxed some other structures of this formula and put them higher, and DFT didn't calculate them, so one may still be lower.", "The magnetic order is undecided, since the lowest states are too close to rank with confidence. One of them has opposed spins and no net moment, and the values are for another.", "This is the lowest state found from ten collinear starts. The list's distances and energies, per Eu, are from rougher runs with fewer k-points, on the structure relaxed from parallel spins. With the full k-points, and relaxed only where that promised a gain, the best other state lies 0.7 meV per Eu higher. The list leaves out further states, from +5.2 up."]}}